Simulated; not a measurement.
{"material": "amorphous Sb₅Se₉₅", "family": "selector and phase-change alloys", "design": {"base": "Se", "second": "Sb", "second_percent": 5, "third": null, "third_percent": 0, "fourth": null, "fourth_percent": 0}, "nominal_atomic_percent": {"Sb": 5.0, "Se": 95.0}, "method": "One cell of this glass, which learned potentials quenched from the melt and DFT then relaxed. One cell's values scatter about the glass's. The melts were cooled under a load, which was chosen to bring six trial glasses near their measured densities. So fast a quench leaves more disorder than a real glass has, and the composition may really crystallise or unmix. The cells were relaxed in r²SCAN+rVV10 at one k-point, without spin, first by VASP and then more tightly by our DFT code, which moved this cell's atoms by up to 0.62 Å. The density, the neighbours, the spectrum and HSE06's levels are our DFT code's, of the cells as it left them. The moduli, the formation energy and any dielectric constant are VASP's, of the cells as VASP had left them. A cell counts as relaxed if no force is over 0.15 eV/Å. A learned potential proposes how the ions follow a strain or a field, and directions in which it slides are pinned. That can leave one cell's modulus a fifth too high. The moduli are Voigt's averages, an upper bound. Neighbours are counted within 0.4 Å of the sum of their covalent radii but not across four-membered rings, and their means are over the atoms. The mean bond length averages each kind of bond's median. The formation energy is from the elements' crystals and molecules, whose runs had their own cutoff and k-meshes, with no correction. The electrons' responses are plain r²SCAN's. The spectrum is our DFT code's, of independent electrons on a 2×2×2 mesh, with the empty bands raised by HSE06's shift. Tauc's line is fitted where α is 100,000 to 400,000 per cm. The index is at 1550 nm, from that spectrum alone. The index leaves out the defects' absorption, below the Tauc gap or under 0.25 eV in r²SCAN. From that cut up to the foot of the range of Tauc's fit, or to 0.2 eV above the cut if that is higher, ε₂ is capped by a curve of Tauc's form, (1 − cut/E)², which is scaled to meet the spectrum there, so that ε₂ falls to zero with no step. That shape is a choice. The cut, and the share of ε₂ that the cap keeps, are the whole glass's. A nearly gapless cell's index can be a fifth from the others'. In plain r²SCAN this cell's gap is 0.35 eV at Γ, but 0.28 eV on the spectrum's mesh, so a gap at Γ overstates its band gap.", "check_against_measurements": {"summary": "Against measurements on chalcogenide films and glasses, this method's mean error, and its root-mean-square error in a change, were: density 3% low and 4% (32 cases, and 1 with no value); Young's modulus 14% low and 20% (32 cases); index 7% high and 11% (18 cases); dielectric constant κ 4% high and 24% (8 cases, and 2 with no value); Tauc gap 22% low and 29% (27 cases). Over amorphous materials of all sorts, they were 1% high and 2% for 50 bond lengths, and 1% high and 13% for 53 coordination numbers. Between like materials the Tauc gap did no better than predicting no change. There were too few cases to judge dielectric constant κ. No formation energy or thermal conductivity was compared. The check didn't have the cap on the spectrum, or our DFT code's relaxation, spectra and levels, so the errors with those are untested.", "properties": {"density": {"bar": "met", "least_change_taken_as_resolved": "10%"}, "Young's modulus": {"bar": "missed, with an error in a change of 20%, against a bar of 13% and 44% for predicting no change", "least_change_taken_as_resolved": "22%"}, "refractive index": {"bar": "missed, with an error in a change of 11%, against a bar of 3.5% and 22% for predicting no change", "least_change_taken_as_resolved": "13%"}, "mean bond length": {"bar": "missed, with an error in a change of 2.7% among films, against a bar of 2% and 22% for predicting no change", "least_change_taken_as_resolved": "4%"}, "mean coordination number": {"bar": "missed, with an error in a change of 13% (15% among films), against a bar of 10% and 69% for predicting no change", "least_change_taken_as_resolved": "17%"}}, "failed": {"Tauc gap, between like materials": "an error in a change of 29%, against a bar of 9% and 24% for predicting no change"}}, "atoms_in_the_cell": {"Sb": 4, "Se": 93}, "density_g_per_cm3": 4.282, "youngs_modulus_gpa": null, "mean_coordination": 2.082, "mean_bond_length_angstrom": 2.392, "formation_energy_ev_per_atom": 0.069, "static_dielectric_constant": 9.687, "refractive_index": 2.7, "tauc_gap_ev": 1.492, "bulk_modulus_gpa": null, "shear_modulus_gpa": null, "electronic_dielectric_constant": 7.496, "hse06_gap_between_levels_at_gamma_ev": 0.671, "failures": [], "structure_from_the_learned_potential": {"cubic_cell_side_angstrom": 14.422, "positions_angstrom": {"Sb": [[2.491, 12.856, 6.917], [11.612, 3.831, 1.687], [7.409, 6.983, 7.177], [0.666, 4.94, 1.338]], "Se": [[11.529, 8.163, 0.584], [3.4, 4.979, 7.042], [12.232, 8.263, 10.059], [2.578, 2.1, 4.534], [0.368, 8.334, 6.931], [7.134, 4.306, 4.755], [13.903, 8.613, 0.817], [4.91, 6.426, 0.875], [3.612, 12.122, 3.414], [1.619, 8.314, 10.159], [9.287, 13.857, 4.713], [1.837, 0.641, 8.151], [1.49, 11.38, 0.024], [11.523, 13.724, 1.276], [10.81, 5.492, 12.388], [0.064, 10.3, 4.048], [5.51, 1.396, 12.275], [5.286, 2.357, 8.493], [7.954, 13.637, 1.222], [9.672, 13.671, 9.658], [0.496, 6.941, 14.043], [14.299, 3.41, 9.34], [2.051, 6.389, 3.215], [10.769, 2.591, 10.223], [3.917, 8.654, 7.609], [6.269, 10.703, 5.306], [2.77, 9.815, 11.516], [14.23, 0.379, 0.003], [1.241, 4.73, 6.187], [11.77, 12.627, 9.506], [10.041, 8.368, 4.064], [13.697, 12.084, 5.388], [9.01, 9.883, 11.928], [8.385, 5.362, 3.085], [10.967, 5.389, 5.853], [12.722, 1.791, 2.891], [6.174, 12.23, 11.506], [3.961, 10.356, 4.938], [9.498, 8.015, 8.359], [4.804, 7.291, 13.113], [9.014, 10.319, 8.283], [11.976, 5.915, 10.431], [8.585, 5.617, 11.436], [6.19, 14.371, 10.558], [12.965, 1.845, 10.478], [5.909, 9.32, 13.552], [14.373, 6.171, 7.578], [12.39, 3.611, 6.262], [4.746, 0.983, 1.784], [3.43, 7.835, 2.066], [14.028, 8.938, 11.326], [12.762, 11.388, 12.96], [12.892, 13.222, 11.49], [4.864, 11.162, 1.62], [5.311, 14.234, 5.958], [3.301, 4.282, 13.429], [3.823, 11.944, 8.948], [3.714, 12.146, 14.284], [2.728, 3.669, 11.343], [4.171, 6.96, 6.012], [7.955, 7.647, 3.229], [7.365, 14.167, 3.465], [7.439, 4.614, 13.187], [9.141, 4.77, 7.224], [6.206, 5.901, 9.229], [5.118, 4.148, 3.476], [7.585, 2.253, 13.077], [9.563, 11.448, 4.723], [8.17, 8.811, 13.857], [2.075, 0.85, 13.747], [10.955, 11.822, 14.373], [0.505, 12.999, 1.396], [2.183, 11.925, 10.693], [11.546, 1.83, 4.928], [5.916, 8.758, 8.828], [2.645, 1.947, 2.209], [0.253, 11.628, 7.468], [0.59, 4.749, 11.097], [10.625, 11.12, 6.765], [8.37, 12.059, 12.441], [0.938, 0.342, 4.732], [14.348, 0.922, 6.75], [13.353, 8.531, 5.006], [6.263, 12.264, 7.042], [10.801, 9.654, 2.196], [13.134, 5.545, 2.907], [5.942, 3.01, 1.601], [9.98, 1.25, 8.467], [2.052, 1.146, 11.496], [6.956, 3.609, 9.495], [6.546, 1.638, 6.585], [13.079, 3.588, 14.074], [9.691, 0.641, 0.591]]}}, "structure_relaxed_by_dft": {"cubic_cell_side_angstrom": 14.482, "positions_angstrom": {"Sb": [[2.717, 13.151, 6.851], [11.126, 3.506, 1.867], [7.231, 6.775, 7.411], [14.288, 5.112, 1.064]], "Se": [[11.167, 8.411, 0.652], [3.076, 5.008, 7.13], [12.284, 8.328, 9.856], [2.282, 2.29, 4.694], [0.157, 8.47, 6.714], [7.72, 4.133, 4.129], [13.542, 8.749, 0.705], [4.801, 6.845, 1.816], [3.449, 12.029, 2.986], [1.622, 8.4, 9.701], [9.638, 13.837, 4.76], [1.945, 0.602, 8.456], [1.645, 11.329, 13.938], [12.173, 13.813, 1.149], [10.711, 6.194, 12.449], [14.457, 10.509, 3.958], [6.221, 1.031, 12.812], [5.504, 2.259, 8.338], [8.587, 13.69, 1.113], [9.788, 13.93, 9.74], [14.25, 7.054, 13.798], [0.088, 3.683, 9.569], [1.472, 6.023, 2.975], [11.221, 2.6, 10.722], [3.866, 8.722, 7.319], [6.311, 10.997, 5.055], [2.946, 9.687, 11.121], [0.383, 0.359, 14.091], [0.912, 4.829, 6.235], [11.822, 12.772, 9.458], [9.997, 8.292, 4.236], [13.762, 12.129, 5.539], [9.151, 9.673, 12.028], [8.179, 5.725, 2.434], [10.316, 5.18, 5.942], [12.731, 1.94, 3.198], [6.59, 12.098, 11.492], [3.998, 10.543, 4.75], [9.313, 7.934, 8.549], [5.259, 6.831, 14.015], [8.963, 10.259, 8.431], [11.935, 6.05, 10.467], [8.469, 5.841, 11.674], [6.262, 14.293, 10.784], [13.448, 1.897, 10.651], [6.01, 9.005, 13.58], [14.104, 6.376, 7.527], [12.167, 3.826, 6.363], [4.429, 0.633, 2.182], [2.615, 7.743, 1.973], [14.165, 8.984, 11.039], [13.014, 11.383, 12.812], [13.1, 13.238, 11.377], [4.677, 10.709, 1.366], [5.774, 0.164, 5.733], [2.37, 4.177, 14.413], [4.132, 12.115, 8.77], [3.959, 11.785, 13.907], [2.564, 4.411, 12.163], [4.058, 6.804, 5.956], [7.82, 7.791, 3.486], [7.938, 14.399, 3.258], [7.743, 4.387, 13.361], [8.896, 4.544, 7.739], [5.865, 5.889, 9.445], [5.465, 3.727, 3.651], [8.3, 2.126, 12.905], [9.603, 11.423, 4.845], [8.306, 9.142, 14.165], [2.672, 0.889, 13.388], [11.527, 11.81, 0.116], [1.042, 13.04, 0.95], [2.554, 11.936, 10.56], [11.614, 1.804, 5.266], [5.768, 8.777, 8.693], [2.288, 1.606, 2.465], [0.626, 11.692, 7.412], [0.328, 5.161, 11.334], [10.612, 10.997, 6.933], [8.937, 11.968, 12.041], [0.686, 0.524, 5.126], [14.385, 0.98, 7.266], [13.33, 8.613, 4.689], [6.418, 12.561, 6.787], [10.724, 9.761, 2.52], [12.349, 5.655, 2.682], [5.578, 2.599, 1.59], [10.168, 1.598, 8.871], [2.48, 1.889, 11.394], [6.545, 3.598, 9.892], [7.196, 1.77, 6.655], [12.815, 3.268, 14.392], [10.313, 0.574, 0.301]]}}, "structure_as_vasp_had_left_it": {"cubic_cell_side_angstrom": 14.496, "positions_angstrom": {"Sb": [[2.749, 13.118, 6.966], [11.196, 3.51, 1.91], [7.325, 6.805, 7.356], [14.37, 5.072, 1.078]], "Se": [[11.209, 8.376, 0.573], [3.108, 4.985, 7.258], [12.36, 8.424, 9.959], [2.279, 2.319, 4.763], [0.16, 8.421, 6.754], [7.676, 4.186, 4.055], [13.577, 8.698, 0.735], [4.839, 6.69, 1.386], [3.393, 12.043, 3.201], [1.668, 8.446, 9.794], [9.605, 13.84, 4.702], [1.938, 0.579, 8.527], [1.587, 11.298, 14.133], [12.069, 13.81, 1.166], [10.8, 6.02, 12.376], [0.117, 10.401, 4.014], [6.124, 1.38, 12.825], [5.512, 2.278, 8.283], [8.495, 13.741, 1.065], [9.795, 13.905, 9.69], [14.382, 7.041, 13.853], [0.079, 3.603, 9.597], [1.66, 5.823, 2.981], [11.089, 2.665, 10.497], [3.931, 8.702, 7.48], [6.293, 10.948, 5.168], [2.997, 9.713, 11.231], [0.259, 0.296, 14.264], [0.95, 4.807, 6.345], [11.823, 12.72, 9.491], [9.931, 8.292, 4.092], [13.9, 12.064, 5.545], [9.034, 9.764, 11.82], [8.25, 5.654, 2.288], [10.4, 5.17, 5.815], [12.799, 1.896, 3.192], [6.494, 12.363, 11.788], [3.969, 10.515, 4.93], [9.443, 7.941, 8.46], [4.993, 7.217, 13.618], [9.051, 10.261, 8.361], [12.051, 6.107, 10.424], [8.581, 5.936, 11.389], [6.28, 0.011, 10.901], [13.297, 1.934, 10.702], [6.035, 9.322, 13.67], [14.132, 6.351, 7.617], [12.211, 3.796, 6.339], [4.395, 0.651, 2.277], [2.753, 7.61, 2.052], [14.243, 9.017, 11.165], [12.995, 11.403, 12.865], [13.073, 13.245, 11.413], [4.664, 10.785, 1.573], [5.698, 0.09, 5.726], [2.396, 4.137, 14.414], [4.19, 12.154, 8.906], [3.881, 11.829, 14.132], [2.583, 4.245, 12.152], [4.082, 6.791, 6.093], [7.818, 7.779, 3.179], [7.87, 14.388, 3.245], [7.604, 4.78, 13.167], [8.921, 4.539, 7.573], [6.009, 5.886, 9.42], [5.41, 3.887, 3.535], [8.179, 2.479, 13.11], [9.601, 11.419, 4.773], [8.356, 9.026, 13.963], [2.552, 0.777, 13.532], [11.442, 11.816, 0.096], [0.907, 12.994, 1.118], [2.612, 11.967, 10.693], [11.664, 1.768, 5.255], [5.873, 8.765, 8.789], [2.258, 1.623, 2.537], [0.655, 11.645, 7.488], [0.407, 5.115, 11.323], [10.673, 10.995, 6.823], [8.863, 12.047, 12.129], [0.732, 0.508, 5.184], [14.404, 0.92, 7.315], [13.387, 8.549, 4.706], [6.442, 12.565, 6.846], [10.773, 9.76, 2.427], [12.438, 5.652, 2.707], [5.539, 2.583, 1.582], [10.206, 1.481, 8.664], [2.33, 1.69, 11.497], [6.69, 3.569, 9.777], [7.1, 1.772, 6.514], [12.841, 3.293, 14.399], [10.246, 0.602, 0.308]]}}, "notes_on_the_results": {"why_null": "Values of youngs_modulus_gpa, bulk_modulus_gpa and shear_modulus_gpa that aren't known to be sound are left out."}, "run_times": ["melt and quench on a learned NEP in LAMMPS, and an anneal on PET-MAD-S 1.6, 6 runs (97 to 101 atoms): 680 to 1,158 s each on 4 vCPUs (AMD EPYC, Intel Xeon).", "r²SCAN+rVV10 relaxation in our DFT code, 6 runs (97 to 101 atoms): 140 to 670 s each on 8 vCPUs (AMD EPYC, Intel Xeon).", "r²SCAN optical spectrum and HSE06 levels in our DFT code, 6 runs (97 to 101 atoms): 123 to 261 s each on 16 vCPUs (AMD EPYC, Intel Xeon)."]}